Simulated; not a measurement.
{"layers_of": "SiF", "formula": "SiF", "series": "Only the coverage changes.", "face": "Ir(211)", "about": "Part of a network of reactions for the thermal atomic layer deposition of Ir on itself. The slab was cut from the crystal at rev-vdW-DF2's lattice (a = 3.859 Å), and is 8.5 Å thick, with its lowest 50% of atoms held. It has (111) terraces three atoms wide, between (100) steps. In rev-vdW-DF2's tests of this slab with Cl, CO and an adatom, a finer k-mesh than the energies' moved an energy of adsorption by up to 0.008 eV (0.4%), a wider cell (where the site was the same) by 0.009 eV (0.5%), and more held layers by 0.02 eV (1.2%), where the percentages are of those energies' mean size.", "method": "Plane-wave PAW DFT in our DFT code. rev-vdW-DF2 made the structures and vibrations, from starts that learned potentials proposed, and r²SCAN+rVV10, optB88-vdW and RPBE are single points on those structures. optB88-vdW is close kin to rev-vdW-DF2, so their agreement shows little. RPBE has no dispersion, so it binds large fragments too weakly, to the slab and to each other. A star marks what is adsorbed. Energies are electronic, with no zero-point energy unless they say so. PET-MAD ran with D3 dispersion. The slab is Ir72, with its lowest 36 atoms held, in a cell of 1.09 nm² by 25 Å, with a dipole correction. Its k-mesh is 2×2 shifted for structures and 3×3 shifted for energies, which are extrapolated from a Gaussian smearing of 0.2 eV. Each energy had a search for lower electronic states. rev-vdW-DF2's also tested for a magnet, and the other methods have spin only where it found one. Each layer is the lowest that was found with every copy whole and touching the slab, and with no atom of the slab over about 1.8 Å from its site. It has to repeat with the cell, so an order that doesn't fit is missed. Copies may not come within bonding distance, of about 1.25 single bonds, except by metal, Si or B atoms, or as bare P. Nothing here tests a layer against breaking up, or against a compound of the film.", "known_errors": ["Against 9 binding energies of H, O and small molecules on Ru, Rh and Ir, derived from measurements, the mean absolute error was 0.33 eV (29% of the mean size) in rev-vdW-DF2, 0.49 (43%) in r²SCAN+rVV10, 0.33 (29%) in optB88-vdW and 0.29 (25%) in RPBE. In rev-vdW-DF2, all of them were too strong. RPBE's error is mostly that of NH₃ and two alkanes, which it binds too weakly or not at all. In rev-vdW-DF2, 7 differences between them of over 0.2 eV (0.61 on average) were 25% off, and 100% had the right sign. So rev-vdW-DF2 missed our pass mark (0.2 eV and 25%, with differences under 50% off and 85% right in sign). Trends between faces are barely tested. No measured case had a halogen, a precursor or a large ligand, or was on Mo or a compound.", "Against the 7 densest layers seen in vacuum on Ru and Rh, the mean absolute error was 0.10 of a layer (17% of the mean size) in rev-vdW-DF2, 0.14 (23%) in r²SCAN+rVV10, 0.10 (17%) in optB88-vdW and 0.08 (14%) in RPBE. Ours end where one more molecule binds by under 30 kT, partly at assumed temperatures, and Cl's and Br's were 56% and 31% too dense in rev-vdW-DF2, though slow sticking may limit the measured ones. Against 2 measured falls of binding with coverage on Ru, the mean absolute error was 0.18 eV (41% of the mean size) in rev-vdW-DF2, 0.15 (34%) in r²SCAN+rVV10, 0.18 (40%) in optB88-vdW and 0.07 (16%) in RPBE. So rev-vdW-DF2 met our pass mark (20% in the layers, and 0.2 eV and 50% in the falls). No measured case was of a large ligand, or on Mo or a compound.", "For 42 random fragments and faces, a search twice as long from another seed differed by 0.010 eV a copy on average over 216 counts (4% of their mean change with coverage), and 0.24 at worst, where no atom of the slab had moved by over 0.8 Å. Where one had, it was 0.037 eV a copy on average over 69 counts (11% of their mean change with coverage), and 0.23 at worst.", "In 54 random cases with no spin in the narrower cells, VASP's r²SCAN+rVV10 gave the changes in a copy's mean energy with coverage within 0.011 eV of this program's on average (2.4% of their mean size), and 0.05 eV at worst."], "search": "At each count the learned potential PET-MAD began 64 to 96 relaxations, of ordered and random arrangements and of changes to the lowest. Another learned potential also ranked the lowest, with short anneals. DFT relaxed up to 6 of each count, and a lower one may exist.", "reaction": "HF(g) + SiH4(g) → SiF* + 2.5 H2(g)", "how_to_read": "A further copy's energy is the mean for those added since the row before. Structures have z from the clean slab's highest atom. Only the last listed copy vibrates, with everything else still, and it needn't be a typical one.", "clean_face_in_rev-vdW-DF2": {"sides_Å": [[10.57, 0.0], [-2.11, 10.35]], "repeats_of_its_smallest_cell": 6, "work_function_eV": 5.53, "highest_atoms_Å": "Ir 5.99 0.87 -2.24; Ir 5.99 9.50 -2.24; Ir 3.88 2.59 -2.25; Ir 8.11 7.77 -2.24; Ir -0.35 6.05 -2.25; Ir 1.77 4.32 -2.24; Ir 0.00 8.63 -1.35; Ir 2.11 6.90 -1.35; Ir 0.00 0.00 -1.35; Ir 4.23 5.18 -1.35; Ir 6.34 3.45 -1.35; Ir 8.45 1.72 -1.35; Ir 2.45 9.48 -0.72; Ir 4.57 7.75 -0.72; Ir 2.45 0.85 -0.72; Ir 6.68 6.03 -0.72; Ir 8.79 4.30 -0.72; Ir 0.34 2.57 -0.72; Ir 4.87 1.65 0.00; Ir 6.98 -0.08 0.00; Ir 2.76 3.38 0.00; Ir 6.98 8.55 0.00; Ir -1.47 6.83 0.00; Ir 0.64 5.10 0.00"}, "layers": [{"copies": 1, "per_nm²": 0.9, "each_further_copy_eV": {"rev-vdW-DF2": -4.03, "r²SCAN+rVV10": -4.48, "optB88-vdW": -3.89, "RPBE": -3.45, "range": "1.03 eV, 26% of their mean size (0.59 eV without RPBE)", "signs": "agree"}, "in_rev-vdW-DF2": {"copies_by_their_bonds": {"Si to 4 Ir": 1}, "bonds_to_the_slab_Å": {"Si–Ir": "2.41 to 2.44"}, "mean_bader_charge_e": 0.82, "work_function_eV": 5.71, "largest_move_of_a_slab_atom_Å": 0.06, "the_last_copy's_wavenumbers_cm-1": "121 131 256 265 273 858", "structure_Å": "F 7.59 2.83 2.04; Si 7.11 2.23 0.63"}}, {"copies": 4, "per_nm²": 3.7, "each_further_copy_eV": {"rev-vdW-DF2": -3.74, "r²SCAN+rVV10": -4.15, "optB88-vdW": -3.59, "RPBE": -3.12, "range": "1.03 eV, 28% of their mean size (0.56 eV without RPBE)", "signs": "agree"}, "mean_of_all_copies_eV": {"rev-vdW-DF2": -3.81, "r²SCAN+rVV10": -4.23, "optB88-vdW": -3.66, "RPBE": -3.21}, "in_rev-vdW-DF2": {"copies_by_their_bonds": {"Si to 5 Ir": 4}, "bonds_to_the_slab_Å": {"Si–Ir": "2.35 to 3.00"}, "to_the_nearest_other_copy_Å": "3.02", "mean_bader_charge_e": 0.87, "work_function_eV": 6.05, "largest_move_of_a_slab_atom_Å": 0.1, "the_last_copy's_wavenumbers_cm-1": "133 135 249 257 300 869", "structure_Å": "F 7.74 2.78 2.04; Si 7.24 2.16 0.65; F 1.40 7.96 2.04; Si 0.90 7.34 0.65; F -0.94 9.87 2.04; Si -1.44 9.26 0.65; F 5.40 4.69 2.04; Si 4.90 4.08 0.65"}}, {"copies": 5, "per_nm²": 4.6, "each_further_copy_eV": {"rev-vdW-DF2": -3.19, "r²SCAN+rVV10": -3.33, "optB88-vdW": -3.26, "RPBE": -2.84, "range": "0.49 eV, 16% of their mean size (0.14 eV without RPBE)", "signs": "agree"}, "mean_of_all_copies_eV": {"rev-vdW-DF2": -3.69, "r²SCAN+rVV10": -4.05, "optB88-vdW": -3.58, "RPBE": -3.13}, "in_rev-vdW-DF2": {"copies_by_their_bonds": {"Si to 5 Ir": 3, "Si to 3 Ir": 2}, "bonds_to_the_slab_Å": {"Si–Ir": "2.31 to 2.95"}, "to_the_nearest_other_copy_Å": "2.92 to 4.16", "mean_bader_charge_e": 0.88, "work_function_eV": 6.15, "largest_move_of_a_slab_atom_Å": 0.27, "the_last_copy_is_bonded": "Si to 5 Ir", "the_last_copy's_wavenumbers_cm-1": "119 134 253 274 280 866", "structure_Å": "F 2.94 1.36 3.08; Si 3.19 1.68 1.55; F 9.19 4.88 3.08; Si 9.46 5.19 1.55; F -1.05 9.65 2.21; Si -1.25 9.29 0.65; F 7.55 2.63 2.20; Si 7.24 2.36 0.65; F 3.43 6.35 2.04; Si 2.92 5.74 0.65"}}, {"copies": 6, "per_nm²": 5.5, "each_further_copy_eV": {"rev-vdW-DF2": -3.13, "r²SCAN+rVV10": -3.37, "optB88-vdW": -3.09, "RPBE": -2.6, "range": "0.77 eV, 25% of their mean size (0.28 eV without RPBE)", "signs": "agree"}, "mean_of_all_copies_eV": {"rev-vdW-DF2": -3.59, "r²SCAN+rVV10": -3.94, "optB88-vdW": -3.5, "RPBE": -3.04}, "in_rev-vdW-DF2": {"copies_by_their_bonds": {"Si to 3 Ir": 3, "Si to 5 Ir": 3}, "bonds_to_the_slab_Å": {"Si–Ir": "2.31 to 2.63"}, "to_the_nearest_other_copy_Å": "2.91", "mean_bader_charge_e": 0.9, "work_function_eV": 6.22, "largest_move_of_a_slab_atom_Å": 0.27, "the_last_copy_is_bonded": "Si to 5 Ir", "the_last_copy's_wavenumbers_cm-1": "100 167 232 253 261 839", "structure_Å": "F 5.03 8.32 3.08; Si 5.28 8.63 1.54; F 2.92 1.41 3.08; Si 3.17 1.72 1.54; F 9.26 4.87 3.08; Si 9.51 5.17 1.54; F -0.95 9.62 2.21; Si -1.23 9.28 0.66; F 7.50 2.71 2.22; Si 7.23 2.38 0.66; F 3.27 6.17 2.21; Si 3.00 5.83 0.66"}}, {"copies": 8, "per_nm²": 7.3, "each_further_copy_eV": {"rev-vdW-DF2": -2.8, "r²SCAN+rVV10": -3.13, "optB88-vdW": -2.66, "RPBE": -2.08, "range": "1.05 eV, 39% of their mean size (0.47 eV without RPBE)", "signs": "agree"}, "mean_of_all_copies_eV": {"rev-vdW-DF2": -3.4, "r²SCAN+rVV10": -3.74, "optB88-vdW": -3.29, "RPBE": -2.8}, "in_rev-vdW-DF2": {"copies_by_their_bonds": {"Si to 3 Ir": 4, "Si to 5 Ir": 4}, "bonds_to_the_slab_Å": {"Si–Ir": "2.27 to 2.91"}, "to_the_nearest_other_copy_Å": "2.85 to 3.06", "mean_bader_charge_e": 0.94, "work_function_eV": 6.14, "largest_move_of_a_slab_atom_Å": 0.28, "the_last_copy_is_bonded": "Si to 5 Ir", "the_last_copy's_wavenumbers_cm-1": "109 181 218 255 279 829", "structure_Å": "F 2.57 1.22 2.97; Si 2.97 1.68 1.49; F 6.80 6.40 2.97; Si 7.20 6.86 1.49; F 9.94 1.16 2.03; Si 9.43 0.51 0.65; F 3.60 6.33 2.03; Si 3.09 5.69 0.65; F 9.36 4.66 3.11; Si 9.58 4.97 1.56; F 5.13 -0.52 3.11; Si 5.35 -0.21 1.56; F 7.36 2.82 2.23; Si 7.17 2.56 0.65; F 1.02 8.00 2.23; Si 0.83 7.74 0.65"}}, {"copies": 10, "per_nm²": 9.1, "each_further_copy_eV": {"rev-vdW-DF2": -2.42, "r²SCAN+rVV10": -2.67, "optB88-vdW": -2.33, "RPBE": -1.8, "range": "0.87 eV, 38% of their mean size (0.34 eV without RPBE)", "signs": "agree"}, "mean_of_all_copies_eV": {"rev-vdW-DF2": -3.2, "r²SCAN+rVV10": -3.52, "optB88-vdW": -3.1, "RPBE": -2.6}, "in_rev-vdW-DF2": {"copies_by_their_bonds": {"Si to 3 Ir": 5, "Si to 5 Ir": 5}, "bonds_to_the_slab_Å": {"Si–Ir": "2.25 to 2.83"}, "to_the_nearest_other_copy_Å": "2.77 to 2.93", "contacts_of_bonding_length_between_copies": {"Si–Si": 6}, "mean_bader_charge_e": 0.94, "work_function_eV": 6.3, "largest_move_of_a_slab_atom_Å": 0.38, "the_last_copy_is_bonded": "Si to 5 Ir", "the_last_copy's_wavenumbers_cm-1": "109 177 208 254 285 832", "structure_Å": "F 4.79 8.56 3.15; Si 5.10 8.76 1.60; F -1.39 4.78 3.11; Si -1.12 5.07 1.57; F 3.18 1.09 3.09; Si 3.38 1.44 1.55; F 1.30 8.20 2.09; Si 0.93 7.70 0.60; F 5.64 4.29 2.29; Si 5.33 4.14 0.71; F 6.96 6.59 3.10; Si 7.25 6.84 1.56; F 0.64 2.70 2.94; Si 1.00 3.16 1.46; F 3.35 6.12 2.35; Si 3.12 5.92 0.76; F 7.97 2.29 2.28; Si 7.52 2.22 0.74; F -1.28 9.89 2.27; Si -1.36 9.55 0.69"}}, {"copies": 12, "per_nm²": 11.0, "each_further_copy_eV": {"rev-vdW-DF2": -1.86, "r²SCAN+rVV10": -2.24, "optB88-vdW": -1.67, "RPBE": -1.09, "range": "1.15 eV, 67% of their mean size (0.57 eV without RPBE)", "signs": "agree"}, "mean_of_all_copies_eV": {"rev-vdW-DF2": -2.98, "r²SCAN+rVV10": -3.31, "optB88-vdW": -2.86, "RPBE": -2.35}, "in_rev-vdW-DF2": {"copies_by_their_bonds": {"Si to 3 Ir": 6, "Si to 5 Ir": 6}, "bonds_to_the_slab_Å": {"Si–Ir": "2.34 to 2.56"}, "to_the_nearest_other_copy_Å": "2.73", "contacts_of_bonding_length_between_copies": {"Si–Si": 12}, "mean_bader_charge_e": 0.94, "work_function_eV": 6.32, "largest_move_of_a_slab_atom_Å": 0.31, "the_last_copy_is_bonded": "Si to 5 Ir", "the_last_copy's_wavenumbers_cm-1": "178 180 220 290 306 814", "structure_Å": "F 4.98 8.26 3.10; Si 5.22 8.54 1.56; F -1.36 4.81 3.10; Si -1.13 5.09 1.56; F 2.87 1.36 3.10; Si 3.10 1.64 1.56; F 9.64 1.02 2.27; Si 9.45 0.79 0.68; F 1.18 7.92 2.26; Si 0.99 7.69 0.68; F 5.41 4.47 2.26; Si 5.22 4.24 0.68; F 7.09 6.53 3.10; Si 7.33 6.82 1.55; F 0.75 3.08 3.10; Si 0.98 3.36 1.55; F 4.97 -0.38 3.10; Si 5.21 -0.09 1.55; F 3.29 6.19 2.28; Si 3.11 5.96 0.69; F 7.52 2.74 2.28; Si 7.33 2.51 0.69; F -0.94 9.64 2.28; Si -1.12 9.41 0.69"}}, {"copies": 13, "per_nm²": 11.9, "each_further_copy_eV": {"rev-vdW-DF2": -0.61, "r²SCAN+rVV10": -0.38, "optB88-vdW": -0.88, "RPBE": 0.0, "range": "0.88 eV, 188% of their mean size (0.50 eV without RPBE)", "signs": "too near zero to tell"}, "mean_of_all_copies_eV": {"rev-vdW-DF2": -2.8, "r²SCAN+rVV10": -3.09, "optB88-vdW": -2.71, "RPBE": -2.17}, "in_rev-vdW-DF2": {"copies_by_their_bonds": {"Si to 5 Ir": 5, "Si to 3 Ir": 4, "Si to 2 Ir": 4}, "bonds_to_the_slab_Å": {"Si–Ir": "2.26 to 2.79"}, "to_the_nearest_other_copy_Å": "1.80 to 2.72", "contacts_of_bonding_length_between_copies": {"F–Si": 1, "Si–Si": 10}, "mean_bader_charge_e": 0.93, "work_function_eV": 6.19, "largest_move_of_a_slab_atom_Å": 0.76, "the_last_copy_is_bonded": "Si to 5 Ir", "the_last_copy's_wavenumbers_cm-1": "178 214 244 290 326 791", "structure_Å": "F 5.20 8.11 3.08; Si 5.31 8.39 1.52; F 7.19 2.61 2.28; Si 7.23 2.41 0.67; F 0.92 8.18 2.34; Si 0.84 7.83 0.74; F 4.08 2.59 3.62; Si 3.61 2.28 2.13; F 7.63 5.67 3.01; Si 7.87 5.66 1.44; F 3.31 6.49 2.17; Si 3.11 6.11 0.59; F 2.01 4.83 3.71; Si 1.55 4.40 2.25; F 9.37 3.32 3.23; Si 10.08 3.53 1.81; F 4.92 -0.39 3.12; Si 5.17 -0.15 1.57; F 9.30 0.76 2.41; Si 9.30 0.59 0.76; F 0.25 11.45 2.65; Si -0.74 10.81 1.19; F 8.63 8.53 3.31; Si 8.80 8.73 1.73; F 5.39 4.60 2.15; Si 5.18 4.27 0.56"}}, {"copies": 14, "per_nm²": 12.8, "each_further_copy_eV": {"rev-vdW-DF2": 0.38, "r²SCAN+rVV10": 0.27, "optB88-vdW": 0.46, "RPBE": 1.21, "range": "0.94 eV, 162% of their mean size (0.19 eV without RPBE)", "signs": "agree"}, "mean_of_all_copies_eV": {"rev-vdW-DF2": -2.57, "r²SCAN+rVV10": -2.85, "optB88-vdW": -2.48, "RPBE": -1.93}, "in_rev-vdW-DF2": {"copies_by_their_bonds": {"Si to 5 Ir": 6, "Si to 3 Ir": 4, "Si to 1 Ir": 2, "Si to 2 Ir": 2}, "bonds_to_the_slab_Å": {"Si–Ir": "2.29 to 2.98"}, "to_the_nearest_other_copy_Å": "1.78 to 2.71", "contacts_of_bonding_length_between_copies": {"F–Si": 2, "Si–Si": 14}, "work_function_eV": 5.95, "largest_move_of_a_slab_atom_Å": 0.43, "the_last_copy_is_bonded": "Si to 5 Ir", "the_last_copy's_wavenumbers_cm-1": "169 204 239 282 332 781", "structure_Å": "F 1.23 7.99 2.18; Si 0.97 7.65 0.60; F 5.53 6.94 3.09; Si 5.26 7.96 1.86; F 0.80 5.65 3.85; Si 0.33 4.77 2.60; F 4.11 2.90 3.58; Si 3.78 2.32 2.13; F 1.31 1.76 3.09; Si 1.04 2.78 1.86; F 1.33 11.03 2.72; Si 2.60 10.25 1.58; F 5.03 10.83 3.85; Si 4.56 9.95 2.60; F 7.67 5.85 2.72; Si 8.94 5.07 1.58; F 8.33 8.08 3.58; Si 8.00 7.50 2.14; F 7.57 2.82 2.18; Si 7.31 2.47 0.60; F -0.82 9.76 2.06; Si -1.09 9.45 0.50; F 9.53 0.94 2.31; Si 9.39 0.69 0.70; F 5.52 4.59 2.06; Si 5.25 4.27 0.50; F 3.19 6.12 2.31; Si 3.05 5.87 0.70"}}], "denser_layers": "The search stopped once further copies bound over 3.5 eV more weakly than a lone one on PET-MAD. Beyond 13 in the cell further copies bind over 3.5 eV more weakly than a lone one in rev-vdW-DF2, so those rows are forced packings. A real layer may saturate well before that.", "lower_structures": ["In rev-vdW-DF2, with 13 in the cell, a start in which a copy broke up ended 0.97 eV a cell lower, so that layer is at best metastable.", "In rev-vdW-DF2, with 14 in the cell, a start in which one of the slab's atoms left its site ended 0.60 eV a cell lower, so that layer is at best metastable."], "whether_the_methods_agree_on_further_copies": {"margin_eV": 0.05, "on_each_member's_sign": {"agree": 8, "disagree": 0, "too_close_to_tell": 1}, "on_each_pair's_order": {"agree": 35, "disagree": 0, "too_close_to_tell": 1}}, "run_times": ["a search for a fragment's layers with the learned potential PET-MAD (100 atoms): 2,582 s on 16 vCPUs (AMD EPYC).", "anneals by molecular dynamics, and relaxations with a learned potential, and not DFT, 9 runs (74 to 100 atoms): 87 to 135 s each on one shared H100.", "relaxations with a learned potential, and not DFT, 9 runs (74 to 100 atoms): 1 to 2 s each on one shared H100.", "rev-vdW-DF2 relaxation of a slab in our DFT code, 35 runs (72 to 100 atoms): 37 to 397 s each on 16 vCPUs (AMD EPYC, Intel Xeon).", "rev-vdW-DF2 single point on a slab in our DFT code, with a search for lower electronic states, 11 runs (72 to 100 atoms): 23 to 570 s each on 16 vCPUs (AMD EPYC, Intel Xeon).", "r²SCAN+rVV10 single point on a slab in our DFT code, with a search for lower electronic states, 10 runs (72 to 100 atoms): 120 to 319 s each on 16 vCPUs (AMD EPYC).", "optB88-vdW single point on a slab in our DFT code, with a search for lower electronic states, 10 runs (72 to 100 atoms): 45 to 97 s each on 16 vCPUs (AMD EPYC).", "RPBE single point on a slab in our DFT code, with a search for lower electronic states, 10 runs (72 to 100 atoms): 37 to 68 s each on 16 vCPUs (AMD EPYC).", "rev-vdW-DF2 force constants of an adsorbate by finite differences in our DFT code, 9 runs (74 to 100 atoms): 166 to 754 s each on 16 vCPUs (AMD EPYC, Intel Xeon)."]}